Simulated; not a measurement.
{"formula": "Cs2Hg3I8·H2O", "space_group": "Cm", "property": "refractive index and optical absorption", "method": {"name": "r²SCAN+rVV10 by independent particles, moved to HSE06's gap, without excitons, local fields, phonons or spin–orbit coupling", "program": "dft", "known_error": "In our tests on 54 crystals with direct gaps over 1.2 eV, it missed the refractive index measured below the gap by 3% on average, while Abbe numbers were about a quarter too high, and absorption near the edge was often only half the measured."}, "notes": ["If p, d or f levels of Hg and I form a band edge, spin–orbit coupling mixes them, which can shrink the spread between polarisations.", "The onsets share the error of HSE06's gap. In our tests on 150 semiconductors to which it gave 1 to 4 eV, HSE06 missed the measured gap by 0.3 eV on average, and was up to about 1 eV too narrow in ionic ones.", "The remaining notes are on the crystal's structure and ground state.", "The gap of a halide in r²SCAN+rVV10 is typically 25 to 35% too narrow, by our tests.", "With spin–orbit coupling a gap in r²SCAN+rVV10 is usually too narrow, so it needn't be nearer the real one than the gap without."], "caution": "Some of these results are doubtful; see the notes after them.", "values": {"refractive_index_at_long_wavelengths": 2.12, "electronic_permittivity": 4.49, "refractive_index_at_589_nm": 2.28, "refractive_index_at_589_nm_by_polarisation": {"along b": 2.21, "at 23° from a": 2.25, "at 41° from c": 2.38}, "birefringence_at_long_wavelengths": 0.134, "birefringence_at_589_nm": 0.171, "abbe_number": null, "onset_of_direct_absorption_at_1_per_μm_eV": 2.61, "onset_above_band_gap_eV": 0.04, "onset_of_direct_absorption_at_10_per_μm_eV": 3.09, "direct_absorption_at_589_nm_per_μm": 0, "efficiency_of_an_ideal_solar_cell_0.5_μm_thick_by_direct_absorption_percent": 10.2}, "structure": {"cell": {"a": 7.401, "b": 21.71, "c": 7.627, "beta": 107.65}, "sites": [["Cs", "4b", 0, 0.1235, 0], ["Hg", "2a", 0.2378, 0, 0.5642], ["Hg", "4b", 0.3556, 0.1955, 0.6394], ["O", "2a", 0.8173, 0, 0.8069], ["H", "2a", 0.6923, 0, 0.8232], ["H", "2a", 0.7929, 0, 0.6747], ["I", "2a", 0.3709, 0, 0.9392], ["I", "2a", 0.8806, 0, 0.3261], ["I", "4b", 0.0091, 0.3045, 1.0119], ["I", "4b", 0.4544, 0.0976, 0.444], ["I", "4b", 0.4495, 0.3103, 0.4946]], "relaxed_in": "r²SCAN+rVV10", "starting_structure": "a measured one from the Crystallography Open Database"}, "ground_state": {"method": "r²SCAN+rVV10", "program": "dft", "energy_above_hull_meV_per_atom": 0, "magnetic_order": "none"}, "notes_on_the_results": {"notes": ["Every transition is moved up by 0.58 eV, which makes the least direct gap 2.57 eV, as in HSE06. That is also its band gap.", "The transition across r²SCAN+rVV10's least direct gap, at Γ, is allowed: its Kane energy 2|p|²/m is 1.84 eV, as a mean over polarisations. Another strong transition lies only 0.04 eV higher, and isn't counted.", "Some polarisation reaches 1 per μm at 2.58 eV, and at 2.77 eV all of them do, a spread of 0.20 eV. The first polarisation lies at 7° from a and the last nearly perpendicular to the ab plane, 88° apart.", "Up to 10 eV, the mean ε₂, smoothed, has peaks of 4.5 at 4.0 eV and 5.8 at 7.3 eV.", "The mean index rises by 0.2126 from 656 to 486 nm, for an Abbe number of 6.0, which doesn't count, since the crystal absorbs at or near those wavelengths.", "Sunlight (AM1.5G) offers 5.4 mA/cm² above the band gap of 2.57 eV, of which a film 500 nm thick on a mirror, with no reflection at its front, absorbs 4.9. With only the radiative loss of a perfect absorber with that gap, a film's efficiency would be 10.2%.", "Spin–orbit coupling, which is left out, narrows the least direct gap by 0.33 eV, and may move the onsets by as much. A solar cell's efficiency could be far from this one."]}, "run_times": {"this_property": ["HSE06 single point with band energies (16 atoms, 20 k-points, bands at 5 k-points): 80 s on 32 vCPUs (AMD EPYC).", "r²SCAN+rVV10 single point with independent-particle optics, 2 runs (16 atoms, 40 k-points): 39 s (1 k-point for the optics, 34 empty bands) and 19 min (99 empty bands) on 16 vCPUs (AMD EPYC).", "Together these used 5.8 vCPU-hours."]}}